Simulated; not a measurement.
{"formula": "Y4SiSe3", "space_group": "Pm-3m", "property": "plasma frequency and Fermi velocity", "method": {"name": "r²SCAN", "program": "The DFT code and BoltzTraP2 26.3.1", "known_error": "In our tests on 28 metals, its plasma frequencies missed the measured ones by 13% in the median and were mostly too high, most of all in the magnets Fe and FeSn, at 1.7 and 2.6 times the measured."}, "notes": ["BoltzTraP2 interpolated the bands from 55 irreducible k-points. The sums over the Fermi surface are at 300 K, without spin–orbit coupling. The plasma frequency is Drude's, unscreened. All electrons are taken to have one mean free path λ, which isn't calculated. Correlations that make electrons heavier are left out."], "structure": {"cell": {"a": 5.786}, "sites": [["Y", "1a", 0, 0, 0], ["Y", "3c", 0, 0.5, 0.5], ["Si", "1b", 0.5, 0.5, 0.5], ["Se", "3d", 0.5, 0, 0]], "relaxed_in": "r²SCAN", "starting_structure": "a calculated one from the Alexandria database"}, "values": {"plasma_frequency_eV": 4.34, "rms_fermi_velocity_1e5_m_per_s": 7.48, "resistivity_times_mean_free_path_1e-16_ohm_m2": 19.9}, "ground_state": {"method": "r²SCAN", "program": "dft", "energy_above_hull_meV_per_atom": 19, "magnetic_order": "none"}, "notes_on_the_results": {"notes": ["On their own k-mesh, these sums have 0.31 states per eV and atom at the Fermi level.", "The remaining notes are on the crystal's structure and ground state.", "The crystal lies 19 meV per atom above another structure of this formula, one built by analogy with a form of Y₄SiS₃, in space group I4/mmm."]}, "run_times": {"this_property": ["r²SCAN single point with band energies, 2 runs (8 atoms, 256 k-points): 12 s (bands at 28 k-points) and 15 s (bands at 55 k-points) on 4 vCPUs (Intel Xeon).", "r²SCAN single point with band energies (8 atoms, 256 k-points, bands at 320 k-points): 11 s on 16 vCPUs (Intel Xeon).", "BoltzTraP2, band interpolation and Boltzmann transport, 2 runs (8 atoms, 6 bands): 10 s (28 irreducible k-points) and 11 s (55 irreducible k-points) on 4 vCPUs (Intel Xeon).", "Together these used 6.1 vCPU-minutes."]}}